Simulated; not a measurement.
{"formula": "RuB", "space_group": "P-6m2", "property": "phonon-limited electrical resistivity", "method": {"name": "Harmonic phonons and their coupling to the electrons by linear response in r²SCAN, without spin–orbit coupling, and then the Boltzmann equation, whose result our own script scales to the converged plasma energy", "program": "our DFT code", "known_error": "In our tests it gave 0.35 to 1.6 times the measured resistivities of 37 compounds, and typically 0.85 times."}, "notes": ["The mesh of phonons stands for a supercell 14 Å wide. The electrons' smearing of 0.4 eV, with which the phonons were calculated, can hide a weak charge-density wave.", "The resistivity that is given without an axis is the inverse of the conductivity's mean over directions, the mean free path is a mean too, and the plasma energy a root mean square.", "In our tests on 20 superconductors, λ in r²SCAN was typically 1.5 times the value inferred from experiment."], "caution": "Some of these results are doubtful; see the notes after them.", "values": {"resistivity_300K_microohm_cm": 6.6, "resistivity_by_axis_300K_microohm_cm": {"a": 5.0, "c": 18}, "resistivity_rise_300K_percent_per_K": 0.44, "resistivity_77K_microohm_cm": 0.42, "resistivity_of_8nm_wire_along_best_of_three_axes_300K_microohm_cm": 11, "current_weighted_mean_free_path_300K_nm": 17, "drude_lifetime_300K_fs": 21, "electronic_thermal_conductivity_by_wiedemann_franz_300K_W_per_m_K": 110, "plasma_energy_eV": 6.0, "plasma_energy_by_axis_eV": {"a": 6.8, "c": 3.8}, "root_mean_square_fermi_speed_1e6_m_per_s": 0.74, "states_of_both_spins_at_fermi_level_per_eV_per_atom": 0.25, "electron_phonon_coupling_lambda": 0.24, "transport_electron_phonon_coupling": 0.24, "phonon_energy_below_which_half_of_the_transport_coupling_lies_meV": 32, "phonon_energy_below_which_half_of_the_resistivity_at_77K_lies_meV": 28}, "structure": {"cell": {"a": 2.857, "c": 2.845}, "sites": [["Ru", "1a", 0, 0, 0], ["B", "1d", "1/3", "2/3", 0.5]], "relaxed_in": "r²SCAN", "starting_structure": "a calculated one from the Materials Cloud three-dimensional crystals database, as copied in the data set Massive Atomic Diversity"}, "ground_state": {"method": "r²SCAN", "program": "our DFT code", "energy_above_hull_meV_per_atom": 0, "magnetic_order": "none"}, "repeats": [{"of": "the Boltzmann equation for a metal", "report": ["Resistivity: VASP repeated it on the same r²SCAN crystal, by moving atoms in a supercell of 128 atoms, 11.3 Å wide, and worked out the matrix elements between 600 points of the Fermi surface. From those, our own solver of the Boltzmann equation gives 6.58 μΩ cm. It is 4.97 in the plane of a and b, and 18.6 along c. By Ziman's formula it rises by 0.444% per K, and falls to 0.41 μΩ cm at 77 K. VASP's bands give a plasma energy of 5.97 eV, and so a lifetime of 20.9 fs. Scaled to that resistivity, our DFT code's mean free path would be 16.7 nm. The wire wasn't repeated.", "VASP took the crystal as our DFT code had relaxed it, so that structure is unchecked. The mean free path is our DFT code's own, scaled by the ratio of the two codes' resistivities. VASP's values come from a supercell of 128 atoms, 11.3 Å wide, with phonons that are interpolated plainly. The repeat's resistivity is from our own solver of the Boltzmann equation, on VASP's matrix elements."], "run_times": {"this_calculation": ["Our DFT code, r²SCAN DFPT electron–phonon coupling with its ground state and Boltzmann resistivity (2 atoms, 15×15×15 k-mesh, 5×5×5 q-mesh, 34×34×34 fine k- and q-mesh): 19 min on 16 vCPUs (AMD EPYC)."]}}], "notes_on_the_results": {"notes": ["In μΩ cm, the resistivity is 1207 times the transport coupling, λ_tr, over the square of the plasma energy in eV, times 0.83 for how fully 300 K excites the phonons, and times 0.96 for the rest: the current favours the states that scatter least, and the bands change within kT of the Fermi level. The rise with temperature and the value at 77 K are by Ziman's formula, which at 77 K lay 10 to 80% above the full Boltzmann equation in our tests.", "The wire is a square one along a, the best of three directions at right angles, whose walls scatter every electron diffusely. Wires in other directions may differ: in our two tests on cubic metals, they gave up to 7% more in NiAl, and about twice as much in ReO₃.", "The mean free path isn't scaled to the converged plasma energy, and its convergence with the mesh for the Fermi surface wasn't checked. With an eighth of the points on the mesh for the Fermi surface, the resistivity comes out 1% lower, and the wire's differs by 3%. The full mesh's density of states is within 3% of the converged one. The phonons' own mesh wasn't refined. The phonons were calculated directly at none of the wavevectors that would double the primitive cell, so an instability there could be missed."]}, "run_times": {"this_property": ["Our DFT code, r²SCAN single point (2 atoms, 8×8×8 k-mesh): 2 s on 4 vCPUs (AMD EPYC).", "Our DFT code, r²SCAN relaxation, 2 runs (2 atoms): 9 s (18×18×18 k-mesh, 4 steps) and 12 s (23×23×23 k-mesh, 3 steps) on 4 vCPUs (AMD EPYC).", "Our DFT code, r²SCAN DFPT electron–phonon coupling with its ground state, Boltzmann resistivity and Eliashberg equations (2 atoms, 15×15×15 k-mesh, 5×5×5 q-mesh, 34×34×34 fine k- and q-mesh): 19 min on 16 vCPUs (AMD EPYC).", "Together these used 5.1 vCPU-hours."]}}